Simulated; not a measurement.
{"formula": "La3RuC4", "space_group": "C2/m", "property": "relaxed structure and formation energy", "method": {"name": "r²SCAN", "program": "dft", "known_error": "On alloys and other crystals with few anions or none in our tests, it missed measured formation enthalpies by 0.05 eV per atom and volumes by 1.5% on average. Its competing phases and elements may have used any of our builds. Put on one zero, their energies agreed within 0.13 meV per atom in nine of ten, but about one magnetic run in fifty ended in another state."}, "notes": ["A learned potential took the relaxation's first steps, and DFT finished it. No distortion of lower symmetry was looked for, except any that an order of spins or orbitals brings, so the crystal may be unstable against one.", "The hull is built from a list of measured and predicted phases of these elements, in the same method. Most of those were relaxed by a learned potential and then loosely by DFT, which in a few left the potential's cell as it was.", "In our tests the cohesive energies of 22 transition metals missed by 0.4 eV per atom on average, and a compound carries its elements' errors in proportion.", "The states at the Fermi level are averaged over about 0.1 eV.", "A label such as La1 counts that element's sites, in the structure's order.", "The formation energy is relative to double hcp La, hcp Ru and graphite.", "Our list of phases has no other structure of this formula, so none was compared."], "structure": {"cell": {"a": 17.277, "b": 3.853, "c": 4.298, "beta": 96.73}, "sites": [["La", "2a", 0, 0, 0], ["La", "4i", 0.1758, 0, 0.7207], ["Ru", "2d", 0, 0.5, 0.5], ["C", "4i", 0.3263, 0, 0.7655], ["C", "4i", 0.3966, 0, 0.6729]], "relaxed_in": "r²SCAN", "before_relaxation": {"source": "a calculated one from the Open Quantum Materials Database", "space_group": "C2/m", "cell": {"a": 17.285, "b": 3.836, "c": 4.316, "beta": 97.38}, "sites": [["La", "2a", 0, 0, 0], ["La", "4i", 0.1759, 0, 0.7189], ["Ru", "2d", 0, 0.5, 0.5], ["C", "4i", 0.3262, 0, 0.7673], ["C", "4i", 0.3966, 0, 0.6741]]}}, "values": {"formation_energy_eV_per_atom": -0.336, "energy_above_hull_meV_per_atom": 34, "cohesive_energy_eV_per_atom": 6.4, "band_gap_eV": 0.0, "states_at_fermi_level_per_eV_per_atom": 0.43, "unenhanced_sommerfeld_coefficient_mJ_per_K2_per_mol_of_atoms": 1.02, "density_g_per_cm3": 6.61, "volume_Å3_per_atom": 17.76, "magnetic_order": "none", "dimensions_of_bonding": 3, "is_polar": false, "nearest_neighbours_Å": {"C–C": 1.32, "Ru–C": 2.01, "La–C": 2.58}, "neighbours": {"La1": "4 C at 2.88 Å, 4 Ru at 2.89 Å and 2 La at 3.39 Å [4 more C at 3.61 Å]", "La2": "7 C at 2.58 to 2.93 Å, 7 La (1 at 3.39 and 6 at 3.82 to 3.88 Å) and 2 Ru at 3.63 Å [2 more C at 3.58 Å]", "Ru": "2 C at 2.01 Å (180° apart) and 8 La (4 at 2.89 and 4 at 3.63 Å)", "C1": "1 C at 1.32 Å and 5 La (1 at 2.58, 2 at 2.84 and 2 at 2.93 Å)", "C2": "1 C at 1.32 Å, 1 Ru at 2.01 Å (C–C–Ru 176°) and 4 La (2 at 2.76 and 2 at 2.88 Å)"}, "shortest_distances_of_other_pairs_Å": {"Ru–Ru": 3.85}, "lowest_mixture_of_other_formulas": [{"formula": "La11Ru3C18", "space_group": "R-3", "share_of_atoms": 0.825, "formation_energy_eV_per_atom": -0.375, "structure_is_by_analogy": true}, {"formula": "La2Ru", "space_group": "Pnma", "share_of_atoms": 0.095, "formation_energy_eV_per_atom": -0.319, "structure_is_from": "OQMD"}, {"formula": "La7Ru4C9", "space_group": "C2/m", "share_of_atoms": 0.079, "formation_energy_eV_per_atom": -0.371, "structure_is_by_analogy": true}], "energy_above_that_mixture_meV_per_atom": 34}, "notes_on_the_results": {"notes": ["Through its 4 C, La1 shares edges with 4 La, and corners with 4 La (La–C–La 167°). Through its 7 C, La2 shares faces with 2 La, edges with 7 La, and corners with 6 La. That count leaves out Ru.", "The relaxed crystal is itself among the listed phases, one from Alexandria.", "No lower state came from starting with parallel or opposed spins."]}, "run_times": {"relaxation_and_ground_state": ["The learned potential PET-MAD, first guess at the structure, which DFT may not use (8 atoms): 13 s on 4 vCPUs (AMD EPYC).", "r²SCAN single point, 8 runs (8 atoms): from 8 s (216 k-points, light settings) to 20 s (216 k-points, spin-polarised, light settings) on 4 vCPUs (AMD EPYC), summing to 2.0 min.", "r²SCAN single point, 4 runs: from 9 s (8 atoms, 675 k-points) to 17 s (16 atoms, 120 k-points, spin-polarised, light settings) on 16 vCPUs (AMD EPYC), summing to 51 s.", "r²SCAN relaxation (8 atoms, 320 k-points, 7 steps): 13 s on 16 vCPUs (AMD EPYC).", "r²SCAN single point with band energies (8 atoms, 320 k-points, bands at 453 k-points): 8 s on 16 vCPUs (AMD EPYC).", "Together these used 28 vCPU-minutes."]}}